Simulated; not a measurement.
{"formula": "Cu2MnSnTe4", "space_group": "I-42m", "property": "altermagnetism and spin splitting", "method": {"name": "r²SCAN+rVV10", "program": "dft", "known_error": "Its classing of a given order agreed with a second analysis for all 137 antiferromagnets in our tests, so it is as sure as the calculated order and structure."}, "notes": ["These values belong to the calculated collinear order, which may well not be the real one, and another order would have others.", "In the calculated order, spins are opposed in half of the Mn–Mn pairs at 6.14 Å and in half at 7.51 Å. The real crystal's pattern can be another.", "The values leave out spin–orbit coupling.", "The remaining notes are on the crystal's structure and ground state.", "The ground state's band edges weren't searched for again with spin–orbit coupling, so its gap with that may be too wide. The ground state's two gaps alone don't show whether spin–orbit coupling has inverted the bands.", "r²SCAN+rVV10 can choose the wrong magnetic order, or give one to a crystal that really has none."], "caution": "The crystal's structure or ground state is in some doubt; see the notes after the results.", "structure": {"cell": {"a": 6.143, "c": 12.247}, "sites": [["Cu", "4d", 0, 0.5, 0.25], ["Mn", "2a", 0, 0, 0], ["Sn", "2b", 0, 0, 0.5], ["Te", "8i", 0.2443, 0.2443, 0.1387]], "relaxed_in": "r²SCAN+rVV10", "starting_structure": "a calculated one from the Materials Project"}, "values": {"is_altermagnet": false, "largest_spin_moment_within_a_sphere_μB": 4.31}, "ground_state": {"method": "r²SCAN+rVV10", "program": "dft", "energy_above_hull_meV_per_atom": 23, "magnetic_order": "antiferromagnetic"}, "notes_on_the_results": {"notes": ["It isn't an altermagnet, since a translation takes one spin's atoms to the other's, which makes the two spins' bands the same at every k-point. None of the orders that were searched is one.", "The remaining notes are on the crystal's structure and ground state.", "Calculated moments can open a gap as narrow as this crystal's in one that is really a metal, as r²SCAN's do in TaSe₂, though a real gap may also be wider."]}}